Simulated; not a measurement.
{"formula": "Ba2Au3InGe4", "space_group": "P-4m2", "property": "Bader charges", "method": {"name": "r²SCAN, with Bader's analysis of the density", "program": "our DFT code", "known_error": "In our tests on over 100 crystals, our DFT code's and VASP's mean charges of an element differed by 0.01 e in the median, and by about 0.3 e at most, in perchlorates, where our DFT code's match a calculation with all the electrons."}, "notes": ["Sites are numbered by element in the order of the structure's list, and are given only where an element's atoms differ by 0.05 e or more.", "A Bader charge is not an oxidation state: in a salt it's usually smaller, and in an alloy it also counts how the atoms share the space.", "Our own script averages the atoms' charges, and gives any maximum of the density on a bond between two like atoms of a non-metal or metalloid to those atoms.", "Electrons between the atoms, as in an electride, count as an atom's unless the density has a maximum there.", "The values leave out spin–orbit coupling."], "values": {"mean_charges_e": {"Ba": 1.3, "Au": -0.86, "In": 0.33, "Ge": -0.09}, "charges_of_unlike_sites_e": {"Au1": -0.77, "Au2": -0.9, "Ge1": 0.12, "Ge2": 0.14, "Ge3": -0.31}, "mean_basin_volumes_Å3": {"Ba": 25.6, "Au": 25.9, "In": 22.2, "Ge": 20.7}}, "structure": {"cell": {"a": 4.618, "c": 10.96}, "sites": [["Ba", "2g", 0, 0.5, 0.2582], ["Au", "1a", 0, 0, 0], ["Au", "2g", 0, 0.5, 0.6187], ["In", "1b", 0.5, 0.5, 0], ["Ge", "1c", 0.5, 0.5, 0.5], ["Ge", "1d", 0, 0, 0.5], ["Ge", "2g", 0, 0.5, 0.8572]], "relaxed_in": "r²SCAN", "starting_structure": "a calculated one from the Alexandria database"}, "ground_state": {"method": "r²SCAN", "program": "our DFT code", "energy_above_hull_meV_per_atom": 17, "magnetic_order": "none"}, "repeats": [{"of": "Bader's analysis", "report": ["The program critic2 divided VASP's r²SCAN density of our DFT code's structure among the atoms by Bader's method.", "Bader charges, in e, as each element's mean: Ba +1.29, Au −0.86, In +0.32 and Ge −0.08.", "Where an element's atoms differ, their charges by site are: Au1 −0.77, Au2 −0.91, Ge1 +0.13, Ge2 +0.15 and Ge3 −0.30."]}], "run_times": {"this_property": ["Our DFT code, r²SCAN single point with Bader charges (10 atoms, 384 k-points): 40 s on 4 vCPUs (AMD EPYC)."]}}